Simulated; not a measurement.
{"formula": "Ta3W", "space_group": "Fm-3m", "property": "lattice thermal conductivity", "of": {"temperature_K": 600}, "method": {"name": "the phonons' Boltzmann equation with three-phonon, four-phonon and isotope scattering but none by electrons, and wave-like tunnelling between branches, on forces from r²SCAN", "program": "The DFT code, phono3py 4.13 and FourPhonon 1.3, with our own scripts for the force constants", "known_error": "In our test on six metals, against the lattice's part in published calculations that have the electrons' scattering, three came within 15% and three were about 2 to 4 times too high, and four carbides and nitrides that we checked for their high values were 4 to 9 times too high."}, "notes": ["The conductivity is the ordered model's. Scattering by disorder is left out, so the disordered alloy's may be several times lower, above all where it mixes unlike masses.", "The conductivity is a mean over directions, for the perfect lattice as it is at 0 K, whether or not that survives to this temperature.", "The force constants were fitted to the forces in 72 randomly displaced supercells, without the long-range forces of Born charges, which need a gap.", "In r²SCAN the crystal has no gap, or one of under 0.1 eV. Heat that electrons carry, which is most of a good metal's, is left out, and so is their scattering of phonons. In our test, InAs, InSb and black phosphorus, whose calculated gaps are under 0.1 eV, came within 13% of their measured conductivities. Cu, TiC and θ-TaN came within 15% of the lattice's part in published calculations that have that scattering, but W was 4 times as high. Al was about 2 to 3.5 times as high as published even without it. TiN, HfN, TaC and NbC, which were checked for their high values, were 4 to 9 times as high as published lattice parts.", "The strongest bonds set the cubic forces' share, which says little of a loosely held atom.", "The carriers' medians are weighted by the heat that each mode carries, and that of the free path needn't be the product of the other two. These medians follow whichever modes still carry the heat, so more scattering can raise them.", "Branches are counted from the lowest at each wavevector.", "The phonons' mesh has 3,375 wavevectors, and a listed mode's share of the heat is that of all its equivalent wavevectors together. The modes nearest Γ also stand for the longer waves that the mesh misses, so their shares, and those of the lowest frequencies, depend on the mesh. The four-phonon rates are sampled at random, so the lifetime and share of a mode that is scattered mostly that way can be far off.", "Tunnelling between branches is in the conductivity, and is left out of the shares of the heat and of the medians. Tunnelling isn't calculated again for any figure in grains, with one isotope or without four-phonon scattering.", "The grains' walls are taken to scatter every phonon.", "The heat capacity and the diffusivity too are the vibrations' alone.", "The supercells' electrons are smeared by 0.2 eV, which weakens any anomaly that comes from the Fermi surface.", "Wavevectors q are in the reciprocal axes of the conventional cell.", "The values leave out spin–orbit coupling."], "caution": "Some of these results are doubtful; see the notes after them.", "structure": {"cell": {"a": 6.526}, "sites": [["Ta", "4a", 0, 0, 0], ["Ta", "8c", 0.25, 0.25, 0.25], ["W", "4b", 0.5, 0.5, 0.5]], "relaxed_in": "r²SCAN", "starting_structure": "an ordered model of a disordered alloy, made by putting other elements into a structure from the Materials Project or the Crystallography Open Database and relaxing it with the learned potential PET-OMat"}, "values": {"conductivity_W_per_m_K": 28, "isotopically_pure_conductivity_W_per_m_K": 28, "conductivity_in_100_nm_grains_W_per_m_K": 19, "lattice_thermal_diffusivity_mm2_per_s": 12, "isochoric_heat_capacity_MJ_per_m3_K": 2.36, "heat_carriers": {"median_free_path_nm": 36, "median_speed_km_per_s": 2.0, "median_lifetime_ps": 16, "percent_of_heat_capacity_that_carries_half_the_heat": 15}, "frequency_below_which_heat_is_carried_cm-1": {"50%": 109, "90%": 150}, "percent_of_heat_by_frequency_cm-1": {"0 to 40": 8, "40 to 60": 6, "60 to 80": 12, "80 to 100": 17, "100 to 120": 14, "120 to 140": 21, "140 to 160": 18, "over 160": 4}, "percent_of_heat_by_branch": {"1": 17, "2": 17, "3": 21, "4": 4, "5": 8, "6": 8, "7 to 12": 25}, "modes_that_carry_the_most_heat": [{"branch": 3, "at": "q = (1/15, 1/15, 1/15)", "equivalent_wavevectors": 8, "frequency_cm-1": 26, "speed_km_per_s": 4.4, "lifetime_ps": 99, "percent_of_heat": 1.7}, {"branch": 3, "at": "q = (2/15, 0, 0)", "equivalent_wavevectors": 6, "frequency_cm-1": 30, "speed_km_per_s": 4.3, "lifetime_ps": 110, "percent_of_heat": 1.3}, {"branch": 3, "at": "q = (1/5, 1/15, 1/15)", "equivalent_wavevectors": 24, "frequency_cm-1": 49, "speed_km_per_s": 4.1, "lifetime_ps": 36, "percent_of_heat": 1.2}, {"branch": 3, "at": "q = (1/3, 1/5, 1/15)", "equivalent_wavevectors": 48, "frequency_cm-1": 82, "speed_km_per_s": 3.5, "lifetime_ps": 19, "percent_of_heat": 1.0}, {"branch": 3, "at": "q = (2/15, 2/15, 0)", "equivalent_wavevectors": 12, "frequency_cm-1": 42, "speed_km_per_s": 4.2, "lifetime_ps": 50, "percent_of_heat": 0.9}, {"branch": 3, "at": "q = (7/15, 1/5, 1/15)", "equivalent_wavevectors": 48, "frequency_cm-1": 104, "speed_km_per_s": 3.2, "lifetime_ps": 18, "percent_of_heat": 0.8}, {"branch": 3, "at": "q = (1/5, 1/5, 1/15)", "equivalent_wavevectors": 24, "frequency_cm-1": 63, "speed_km_per_s": 3.8, "lifetime_ps": 27, "percent_of_heat": 0.8}, {"branch": 3, "at": "q = (4/15, 2/15, 0)", "equivalent_wavevectors": 24, "frequency_cm-1": 65, "speed_km_per_s": 3.9, "lifetime_ps": 24, "percent_of_heat": 0.7}], "heat_capacity_weighted_anharmonic_linewidth_percent_of_frequency": 0.36, "cubic_forces_at_classical_thermal_displacements_percent_of_harmonic": 13, "four_phonon_percent_of_heat_carrying_phonons_scattering": 23, "tunnelling_percent_of_conductivity": 1}, "ground_state": {"method": "r²SCAN", "program": "dft", "energy_above_hull_meV_per_atom": 24, "magnetic_order": "none"}, "notes_on_the_results": {"notes": ["Its phonons live so long that scattering by electrons, which is left out, may well dominate. So the conductivity may be several times too high, and fall too fast with temperature.", "The conductivity would be 55% higher without four-phonon scattering, and 17% lower in the relaxation-time approximation. The rise without four-phonon scattering is more than those collisions' share suggests, partly since it rests on modes with little other scattering, which are sampled coarsely.", "Our own correction for the longest sound waves, which phono3py's mesh samples poorly, gives 2% of the conductivity.", "A separate calculation of its harmonic spectrum, by frozen waves, found no imaginary mode at its own wavevectors.", "The remaining notes are on the crystal's structure and ground state.", "The crystal lies 24 meV per atom above another structure of this formula, one from Alexandria in space group Immm."]}, "run_times": {"this_property": ["Drawing of randomly displaced supercells: 1 s on 4 vCPUs (AMD EPYC).", "r²SCAN single point, 72 runs: from 7 s (24 atoms, 36 k-points) to 55 s (32 atoms, 96 k-points) on 16 vCPUs (AMD EPYC), summing to 23 min.", "r²SCAN single point, 4 runs (16 atoms): from 22 s (54 k-points) to 29 s (4×4×4 k-mesh) on 4 vCPUs, summing to 1.7 min.", "phono3py and FourPhonon, phonon Boltzmann transport with three-phonon scattering and randomly sampled four-phonon processes, after a fit of force constants to given forces (4 atoms, 3,375 three-phonon q-points): 1.9 min on 16 vCPUs (AMD EPYC).", "Together these used 6.6 vCPU-hours."]}}